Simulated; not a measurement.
{"formula": "La3MnBi5", "space_group": "P6_3/mcm", "property": "magnetic ground state among collinear orders", "method": {"name": "r²SCAN+rVV10", "program": "dft", "known_error": "On metals of V to Ni other than oxides and halides in our tests, it told rightly whether a magnet has a net moment or is an antiferromagnet in 82 of 96, made strong magnets' net moments 14% too large on average, and gave moments to 13 of 22 that have no magnetic order."}, "notes": ["The moments are spins alone, and a site's is that within a sphere whose radius is about 0.4 of its atom's shortest bond.", "A label such as Bi1 counts that element's sites, in the structure's order.", "The values with spin–orbit coupling rest on a further run, with no atom moved and the spins started along c. All the others leave it out.", "The polarisation is averaged over about 0.1 eV.", "Moments that are too large can reverse the polarisation's sign, as they do in iron.", "In our tests, without rVV10, r²SCAN made most magnetic metals' net moments too large, a few by over half. A weak moment can be several times too large, and even a large one may not be real."], "caution": "Some of these results are doubtful; see the notes after them.", "structure": {"cell": {"a": 9.745, "c": 6.51}, "sites": [["La", "6g", 0.3785, 0, 0.25], ["Mn", "2b", 0, 0, 0], ["Bi", "4d", "1/3", "2/3", 0], ["Bi", "6g", 0.7468, 0, 0.25]], "relaxed_in": "r²SCAN+rVV10", "starting_structure": "a measured one from the Crystallography Open Database"}, "values": {"magnetic_order": "ferromagnetic", "kind_of_order_is_decided_in_this_method": true, "net_moment_μB_per_formula_unit": 3.83, "magnetisation_T": 0.17, "site_moments_μB": {"Mn": 4.16, "Bi1": -0.05, "Bi2": -0.07}, "spin_polarisation_at_fermi_level_percent": 28, "with_spin_orbit": {"sizes_of_spin_moments_μB": {"Mn": 4.21}, "net_spin_moment_μB_per_formula_unit": 4.06}, "without_it_on_the_same_k_points": {"sizes_of_spin_moments_μB": {"Mn": 4.16}, "net_spin_moment_μB_per_formula_unit": 3.83}, "list_of_orders": [{"order": "parallel spins", "energy_meV_per_magnetic_atom": 0}, {"order": "spins opposed in none of the Mn–Mn pairs at 3.27 Å and 1/3 at 9.72 Å", "energy_meV_per_magnetic_atom": 17.1}, {"order": "spins opposed in none of the Mn–Mn pairs at 3.27 Å and 2/3 at 9.72 Å", "energy_meV_per_magnetic_atom": 37}, {"order": "spins opposed in half of the Mn–Mn pairs at 3.27 Å and 2/3 at 9.72 Å", "energy_meV_per_magnetic_atom": 47}, {"order": "spins opposed in all of the Mn–Mn pairs at 3.27 Å and none at 9.72 Å", "energy_meV_per_magnetic_atom": 54}]}, "measured": ["The measured magnetic order is antiferromagnetic, by magnetisation and heat capacity, on a single crystal (Zhang et al., Physical Review Materials, 2024).", "A real order can be non-collinear, or repeat over a longer distance than any of the few arrangements that are calculated."], "ground_state": {"method": "r²SCAN+rVV10", "program": "dft", "energy_above_hull_meV_per_atom": 35}, "notes_on_the_results": {"notes": ["By their coarse meshes of k-points, the list's energies can be several meV off.", "This is the lowest state found from seven collinear starts. The list's distances and energies, per Mn, are from rougher runs with fewer k-points, on the structure relaxed from parallel spins. With the two compared states relaxed and with the full k-points, the best other state lies 12.6 meV per Mn higher. The best other state turns over less often than the simplest orders do, as with two layers up and two down. Against parallel spins, one of the simplest lies at +37 meV per Mn with the full k-points, and any that had only a rougher run may lie lower. The list leaves out further states, from +53 up."]}}